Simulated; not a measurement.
{"what": "Modifying a surface, as before an etch: added O, on Si₀.₅Ge₀.₅(100)-(2×1), with one Cl on each dimer atom", "coverage": "4 O atoms in the cell, which is 3.3 per nm², or 1/2 for each (1×1) cell of the unreconstructed face", "series": "The coverage changes, through 1, 2, 4, 8, 16 and 24 in the cell.", "method": "Plane-wave PAW DFT in our DFT code, with a smooth cutoff centred on 570 eV, a Γ-centred 3×3 mesh, a dipole correction, and Gaussian smearing of 0.02 eV, extrapolated to zero. Slabs and gases were relaxed in r²SCAN+rVV10. RPBE, rev-vdW-DF2 and HSE06 are single points on the r²SCAN+rVV10 structures and lattice, and of those only rev-vdW-DF2 has dispersion. The cell keeps the untreated lattice, so a modified layer can be strained. Energies have no zero-point, thermal or spin–orbit terms, and none is a barrier. Each slab's energy had a search for lower electronic states, spin-polarised ones included (a lighter one in HSE06). Each gas is the lowest of a few shapes, in each functional's own lowest spin, which needn't be the measured ground state.", "starting_surface": "Cl₈Ge₂₈H₁₆Si₂₈, over 122.5 Å². The slab was cut from the bulk crystal, with 7 atomic layers and an H-capped back. The lowest 2 layers and their H are held. The alloy is one random arrangement, with each layer half Ge and every dimer Si–Ge, whereas Ge gathers at a real face.", "search": "Basin hopping with short anneals, on the learned potentials PET-MAD-XS and PET-MAD-S (1.6), which have no spin, tried 3,552 structures, with the added atoms on the surface, in its bonds and beneath it. From the lowest, 200 more were tried on another learned potential. The lowest structures at a neighbouring coverage (after a further search) were also tried here, first on a learned potential. The surface's own atoms could move, but none was added or lost. A structure didn't count if a molecule had come off, if two like added atoms had bonded, if one lay among the held atoms, or if it stood over 6 Å above the starting top. In a rebuilt layer Si and Ge could change places, so its mean, and its step from a plain overlayer, can include that gain. DFT calculated 19 of them and relaxed 12, with PET-MAD-S choosing the optimiser's steps. The lowest in this cell needn't be the real surface's form, nor one that it can reach.", "known_errors": "This kind's check against measurements passed for structures, and missed for energies and levels. In r²SCAN+rVV10, 25 bond lengths of adatoms on metals, Si and Ge were off by a mean 1.3% (0.03 Å), and the commonest site was right in all 30 layers, though for I on Ni(100) the lowest structure was a rebuilt one, and not the measured overlayer. It overbound H, O, Cl and I on metals by a mean 12% of the bond to the free atom (0.41 eV in 14 cases, against a mark of 8%), and by 28% in the four with a halogen. On those 14, rev-vdW-DF2 erred by 12% and RPBE by 5%. They take the lowest calculated coverage, which can be below the measured one. In r²SCAN+rVV10, eight changes of a work function, ionisation energy or electron affinity were off by a mean 38% (0.51 eV, against a mark of 25%), and 11 of 12 measured signs were right. The largest error was 87% (2.6 eV), for O on diamond, where the search found a rebuilt layer that the real surface needn't have. No binding energy was checked on a semiconductor. Against nine measured enthalpies of reactions among main-group gases, the bare electronic energies were off by a mean 2% (0.16 eV) in r²SCAN+rVV10, 8% in RPBE, 5% in rev-vdW-DF2 and 2% in HSE06. Against four of tungsten's fluorides, which also lack spin–orbit coupling, r²SCAN+rVV10 overbound by a mean 7% (0.9 eV). Removal energies haven't been checked against measurements, and aren't etch rates. They can jump by several eV between coverages, with how well the hole heals. Of about 1,600 whose remaining atoms another calculation also reached, a fifth were over 10% lower with the rest in its lowest known form. RPBE's removal energies can be far below the others'. In one test each on Si, TiN and HfO₂, relaxing the slabs in RPBE at its own volume raised them by 1, 5 and 19% (up to 0.65 eV), which closed under a fifth of that difference. A second search, twice as hard and from another seed, ended over 0.05 eV a cell above or below the first in 3 of 78 plain overlayers, and in 33 of 76 rebuilt layers. Those 33 differed by a median 3% of the mean reaction energy (0.04 eV), and four by over 10%. On the same structures and one k-point, VASP differed from our DFT code by a mean 0.7% in both 173 reaction energies (0.01 eV) and 100 removal energies (0.03 eV). Lower structures can still have been missed. A rebuilt layer's shift of levels depends on the structure that its search ended in, which all the methods share. In 76 such layers a second search moved it by a mean 22% (0.24 eV) in r²SCAN+rVV10, and by up to 2 eV, with a change of sign. It moved 78 plain overlayers' shifts by a mean 4%, and seven of those by 0.05 to 0.5 eV.", "lowest_structure_in_r²SCAN+rVV10": "Back bonds broken in the cell: 4. Added atoms that lie beneath a neighbour: 2.", "reaction_energies_eV (negative is downhill)": [{"reaction": "1/2 O₂(g) → O(surface)", "mean_from_the_starting_surface": {"r²SCAN+rVV10": -3.85, "RPBE": -3.1, "rev-vdW-DF2": -3.63, "HSE06": -3.62}, "methods_on_its_sign": "they agree", "mean_from_2_to_4_in_the_cell": {"r²SCAN+rVV10": -3.96, "RPBE": -3.2, "rev-vdW-DF2": -3.74, "HSE06": -3.74}}, {"reaction": "O(g) → O(surface)", "mean_from_the_starting_surface": {"r²SCAN+rVV10": -6.68, "RPBE": -5.99, "rev-vdW-DF2": -6.71, "HSE06": -6.33}, "methods_on_its_sign": "they agree"}, {"reaction": "H₂O(g) → O(surface) + H₂(g)", "mean_from_the_starting_surface": {"r²SCAN+rVV10": -1.37, "RPBE": -0.74, "rev-vdW-DF2": -1.2, "HSE06": -1.0}, "methods_on_its_sign": "they agree"}], "taking_off_an_atom": {"about": "The energy to take one atom of the surface into the gas, alone or with ligands from within 5 Å. PET-MAD-S ranked up to 12 unlike atoms that have enough within that reach, mostly with only their own and the nearest others, and DFT relaxed what the easiest of those left behind. That had no further search, so each value is an upper bound on its reaction's energy in this cell. A lone atom was taken from a modified site. Bonds and moves are net changes, since a like atom can drop into the hole. Only these products were tried.", "from_this_surface": [{"leaves_as": "SiCl(g)", "its_unpaired_electrons_in_r²SCAN+rVV10": 1, "energy_eV": {"r²SCAN+rVV10": 4.56, "RPBE": 3.18, "rev-vdW-DF2": 4.0, "HSE06": 4.17}, "methods_on_the_sign": "they agree", "bonds_cut": {"Si–Si": 1, "Ge–Si": 2, "Si–Cl": 1, "Ge–Cl": 1}, "net_bonds_gained_by_the_rest": {"Ge–Si": 1, "Ge–Cl": 1}, "its_ligands": "It had 1 of its 1 ligand, but by the net change it left 1 of those behind, and took 1 from other atoms.", "atoms_tried": 5, "largest_move_of_the_rest_Å": 2.47}, {"leaves_as": "SiO(g)", "its_unpaired_electrons_in_r²SCAN+rVV10": 0, "energy_eV": {"r²SCAN+rVV10": 4.43, "RPBE": 3.14, "rev-vdW-DF2": 3.72, "HSE06": 4.12}, "methods_on_the_sign": "they agree", "bonds_cut": {"Si–Si": 1, "Ge–Si": 2, "Si–Cl": 1, "Si–O": 2}, "net_bonds_gained_by_the_rest": {"Si–Si": 1, "Si–Cl": 1, "Ge–Ge": 1}, "its_ligands": "It had none of its 1 ligand, and took 1 from other atoms.", "atoms_tried": 4, "largest_move_of_the_rest_Å": 1.82}, {"leaves_as": "GeO(g)", "its_unpaired_electrons_in_r²SCAN+rVV10": 0, "energy_eV": {"r²SCAN+rVV10": 4.86, "RPBE": 3.14, "rev-vdW-DF2": 3.85, "HSE06": 4.65}, "methods_on_the_sign": "they agree", "bonds_cut": {"Ge–Si": 2, "Ge–Ge": 1, "Ge–Cl": 1, "Si–O": 2}, "net_bonds_gained_by_the_rest": {"Si–Si": 1, "Si–Cl": 1}, "its_ligands": "It had none of its 1 ligand, and took 1 from other atoms.", "atoms_tried": 4, "largest_move_of_the_rest_Å": 2.98}], "from_the_starting_surface": [{"leaves_as": "SiCl(g)", "its_unpaired_electrons_in_r²SCAN+rVV10": 1, "energy_eV": {"r²SCAN+rVV10": 5.52, "RPBE": 4.19, "rev-vdW-DF2": 4.82, "HSE06": 5.25}, "methods_on_the_sign": "they agree", "bonds_cut": {"Ge–Si": 3}, "its_ligands": "It had 1 of its 1 ligand already.", "atoms_tried": 5, "largest_move_of_the_rest_Å": 1.07, "with_the_rest_in_its_lowest_known_form": {"about": "Another calculation reached a lower structure of the remaining atoms, from another starting surface on the same held atoms. Getting there from this one may take several hops, which weren't calculated.", "energy_eV": {"r²SCAN+rVV10": 4.73, "RPBE": 3.87, "rev-vdW-DF2": 4.17, "HSE06": 4.58}}}, {"leaves_as": "GeCl(g)", "its_unpaired_electrons_in_r²SCAN+rVV10": 1, "energy_eV": {"r²SCAN+rVV10": 5.09, "RPBE": 3.73, "rev-vdW-DF2": 4.45, "HSE06": 4.82}, "methods_on_the_sign": "they agree", "bonds_cut": {"Ge–Ge": 2, "Ge–Si": 1}, "its_ligands": "It had 1 of its 1 ligand already.", "atoms_tried": 6, "largest_move_of_the_rest_Å": 0.96, "with_the_rest_in_its_lowest_known_form": {"about": "Another calculation reached a lower structure of the remaining atoms, from another starting surface on the same held atoms. Getting there from this one may take several hops, which weren't calculated.", "energy_eV": {"r²SCAN+rVV10": 4.63, "RPBE": 3.32, "rev-vdW-DF2": 3.97, "HSE06": 4.39}}}]}, "the_modified_layer": {"about": "All in r²SCAN+rVV10, as means over each group. For the surface's own atoms, two numbers are the values before and after the modification. Bonds are judged by distance. A back bond joins two of the starting surface's atoms, other than H and terminal groups, and counts as broken once it's 25% longer or another atom has gone into it. ICOHP (more negative for a stronger covalent bond, and not a bond energy) and the bond order ICOBI come from our DFT code's own, still provisional projection, and compare only between bonds of the same elements. Bader's charges are left out where their basins are in doubt. Löwdin's depend on the projection, and show only trends.", "added_atoms": [{"atoms": "2 O, bonded to 2 Si", "height_over_those_Å": 0.55, "Bader_charge_e": -1.68, "Löwdin_charge_e": -0.79, "O–Si": {"length_Å": 1.632, "range_Å": [1.61, 1.67], "ICOHP_eV": -8.41, "ICOBI": 0.76}}, {"atoms": "2 O, bonded to 2 Si, with at least one of those over 0.6 Å above it", "height_over_those_Å": -0.02, "Bader_charge_e": -1.7, "Löwdin_charge_e": -0.8, "O–Si": {"length_Å": 1.635, "ICOHP_eV": -8.28, "ICOBI": 0.74}}], "lowest_and_highest_added_atom_over_the_starting_top_Å": [-3.78, -1.16], "mean_distance_to_the_nearest_like_added_atom_Å": {"O": 2.49}, "the_surface's_atoms": [{"atoms": "3 Si, bonded to 1 O of the added atoms", "rise_Å": 0.0, "Bader_charge_e": [0.16, 1.07], "change_of_Löwdin_charge_e": 0.57, "back_bonds_an_atom": {"before": 4.0, "kept": 3.0, "broken": 1.0}, "kept_back_bonds": {"to": "Ge, Si", "length_Å": [2.384, 2.363], "ICOHP_eV": [-5.4, -5.61], "ICOBI": [0.903, 0.88]}}, {"atoms": "1 Si, bonded to 2 O of the added atoms", "rise_Å": 0.96, "Bader_charge_e": [0.84, 2.58], "change_of_Löwdin_charge_e": 0.93, "back_bonds_an_atom": {"before": 3.0, "kept": 1.0, "broken": 2.0}, "kept_back_bonds": {"to": "Ge", "length_Å": [2.471, 2.433], "ICOHP_eV": [-4.71, -5.2], "ICOBI": [0.802, 0.773]}}, {"atoms": "1 Si, bonded to 3 O of the added atoms", "rise_Å": 0.84, "Bader_charge_e": [0.09, 2.66], "change_of_Löwdin_charge_e": 1.47, "back_bonds_an_atom": {"before": 4.0, "kept": 1.0, "broken": 3.0}, "kept_back_bonds": {"to": "Ge", "length_Å": [2.411, 2.309], "ICOHP_eV": [-5.26, -6.12], "ICOBI": [0.879, 0.827]}}], "broken_back_bonds_in_the_cell": 4}, "levels_eV": {"about": "The edges are the highest filled and lowest empty levels on the mesh, from the vacuum over the top face. The whole slab's are often states of its untreated back, so the upper half's take only levels with a third or more of their weight above about the starting slab's middle, and can jump by 1 eV or more as a level crosses that share. They are a thin slab's, which may be surface states, and aren't the bulk's ionisation energy or electron affinity.", "edges": {"r²SCAN+rVV10": {"before": {"whole_slab": [-6.29, -5.0], "upper_half": [-6.29, -5.0]}, "after": {"whole_slab": [-6.29, -4.84], "upper_half": [-6.29, -4.84]}}, "HSE06": {"before": {"whole_slab": [-6.58, -4.89], "upper_half": [-6.58, -4.89]}, "after": {"whole_slab": [-6.59, -4.73], "upper_half": [-6.59, -4.73]}}}, "rise_of_the_vacuum_level_over_the_held_atoms'_potential": {"r²SCAN+rVV10": 0.0, "RPBE": 0.0, "rev-vdW-DF2": 0.0, "HSE06": 0.01}}, "other_structures": {"others_that_r²SCAN+rVV10_relaxed_to_within_0.01_to_0.2_eV_a_cell": 5}, "structure": {"about": "Relaxed in r²SCAN+rVV10, in Cartesian Å, and without its 40 deepest atoms.", "cell": [[11.067, 0.0, 0.0], [0.0, 11.067, 0.0], [0.0, 0.0, 31.0]], "added": ["O 1.14 0.75 12.01", "O 10.50 10.27 11.04", "O 0.56 2.61 10.08", "O 1.71 0.50 9.40"], "others": ["Cl 0.25 9.71 13.93", "Cl 3.46 2.82 13.44", "Cl 5.83 5.53 13.11", "Cl 8.16 8.34 13.05", "Cl 8.44 2.78 13.04", "Cl 5.70 10.87 13.02", "Cl 10.97 5.46 13.00", "Cl 3.32 7.80 12.95", "Si 0.70 10.26 12.04", "Ge 3.67 2.30 11.36", "Ge 2.41 8.73 11.22", "Si 5.18 0.42 11.14", "Si 6.10 5.09 11.14", "Si 10.50 6.06 11.11", "Ge 7.79 3.33 11.06", "Ge 8.71 7.72 11.05", "Si 1.61 1.53 10.66", "Ge 4.30 4.15 9.95", "Ge 1.29 6.98 9.93", "Si 4.17 9.74 9.89", "Ge 6.91 1.41 9.87", "Si 9.65 9.52 9.86", "Si 6.89 6.85 9.83", "Ge 9.49 4.42 9.72", "Ge 2.72 5.48 8.63", "Si 5.53 8.32 8.62", "Si 10.96 2.99 8.60", "Ge 8.37 11.05 8.57", "Si 2.82 10.89 8.38", "Ge 5.55 2.77 8.37", "Ge 11.07 8.34 8.37", "Si 8.14 5.66 8.28", "Si 9.78 1.40 7.25", "Ge 4.16 6.90 7.23", "Ge 6.90 9.67 7.14", "Si 1.37 4.14 7.13", "Ge 4.08 1.37 7.04", "Si 6.92 4.15 7.02", "Si 1.42 9.65 7.01", "Ge 9.65 6.93 6.97"]}, "run_times": ["r²SCAN+rVV10 relaxation of the starting surface in our DFT code, with other functionals' single points (80 atoms): 622 s on 16 vCPUs (AMD EPYC).", "r²SCAN+rVV10 relaxations of a gas in our DFT code, with other functionals' single points, 8 runs (1 to 3 atoms): 29 to 800 s each on 8 vCPUs (AMD EPYC).", "relaxations with the treatment undone, on the learned potential PET-MAD-S (1.6): 63 s on 16 vCPUs (AMD EPYC 9755).", "r²SCAN+rVV10 relaxations of the surfaces that products leave behind, in our DFT code, with other functionals' single points (78 atoms): 17,823 s on 16 vCPUs (AMD EPYC 9755).", "HSE06 single points in our DFT code, from r²SCAN+rVV10's states, 2 runs (78 to 82 atoms): 5,052 to 6,985 s each on 32 vCPUs (AMD EPYC 9755).", "a look for atoms to remove, on the learned potential PET-MAD-S (1.6): 67 s on 16 vCPUs (Intel Xeon).", "basin hopping on the learned potentials PET-MAD-XS and PET-MAD-S (1.6), 3 runs (84 atoms): 774 to 912 s each on 16 vCPUs (AMD EPYC, Intel Xeon).", "random changes to structures, with no calculation: 6 s on 4 vCPUs (AMD EPYC).", "relaxations with a learned potential, and not DFT, 2 runs (84 atoms): 2 to 16 s each on one shared H100.", "r²SCAN+rVV10 relaxations of a coverage's candidates in our DFT code, with other functionals' single points (84 atoms): 5,231 s on 16 vCPUs (Intel Xeon).", "r²SCAN+rVV10 relaxations of the surfaces that products leave behind, in our DFT code, with other functionals' single points, 2 runs (82 atoms): 3,377 to 3,684 s each on 32 vCPUs (AMD EPYC 9755, Intel Xeon).", "HSE06 single points in our DFT code, from r²SCAN+rVV10's states (82 atoms): 52 s on one H100."]}